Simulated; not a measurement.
{"formula": "Rb3BS3", "space_group": "P2_1/c", "property": "phonon spectrum", "method": {"name": "harmonic phonons by finite displacements in r²SCAN+rVV10", "program": "The DFT code for the forces and phonopy 4.13 for the interpolation, with our own scripts for the force constants and sums", "known_error": "In our tests of r²SCAN on insulators without moments, the highest optical frequency at Γ, without any longitudinal shift, was typically 1.3% from the measured one (91 crystals) and the entropy at 298 K 1.2% (62), with nine in ten within about 6 and 4%, but one soft polar mode was 30% too low."}, "notes": ["The force constants are from frozen waves at 8 distinct wavevectors, on a superlattice that is at least 12 Å across.", "The LO–TO splitting is from Born charges and ε∞ found by perturbation theory with r²SCAN.", "The optical frequencies at Γ are without the shift of the longitudinal modes.", "The sums over the modes are given whether or not the crystal survives to each temperature, and leave out anharmonicity and thermal expansion.", "An instability between the calculated wavevectors could be missed, as could a weak one to a uniform strain.", "The Debye temperature is that of a Debye spectrum with the same mean frequency, and can lie far from the usual one, which rests on the sound waves.", "The dispersion's lines are in the reciprocal axes of the conventional cell, and run from Γ up to the wave that doubles the primitive cell. A point with * is interpolated, which is least sure for the lowest branches, and can make a real mode imaginary. At ζ = 0 the longitudinal modes have their shift for that direction.", "Wavevectors q are in the reciprocal axes of the conventional cell.", "The remaining notes are on the crystal's structure and ground state.", "The gap in r²SCAN+rVV10 is typically 20 to 30% too narrow, by our tests."], "caution": "The crystal's structure or ground state is in some doubt; see the notes after the results.", "structure": {"cell": {"a": 10.107, "b": 6.345, "c": 13.029, "beta": 103.33}, "sites": [["Rb", "4e", 0.0364, 0.222, 0.3588], ["Rb", "4e", 0.2574, 0.6494, 0.4931], ["Rb", "4e", 0.4009, 0.0619, 0.2996], ["B", "4e", 0.2331, 0.1199, 0.6274], ["S", "4e", 0.0827, 0.2136, 0.1179], ["S", "4e", 0.2814, 0.5735, 0.2349], ["S", "4e", 0.3409, 0.1536, 0.5334]], "relaxed_in": "r²SCAN+rVV10", "starting_structure": "a measured one from the Crystallography Open Database"}, "values": {"has_imaginary_modes": false, "highest_frequency_cm-1": 832, "optical_frequencies_at_gamma_cm-1": [34, 38, 40, 43, 47, 47, 49, 49, 52, 52, 52, 53, 55, 55, 59, 61, 62, 64, 66, 70, 71, 74, 76, 76, 78, 80, 80, 83, 85, 86, 91, 94, 96, 98, 98, 101, 105, 106, 107, 109, 110, 127, 128, 130, 130, 133, 135, 136, 136, 139, 140, 143, 145, 155, 155, 156, 158, 269, 269, 269, 269, 276, 277, 277, 277, 442, 443, 443, 443, 492, 492, 493, 493, 780, 781, 784, 796, 802, 806, 814, 818], "highest_longitudinal_frequency_at_gamma_cm-1": 832, "frequencies_at_zone_boundary_cm-1": {"q = (1/2, 0, 0)": [16, 17, 29, 32, 32, 33, 40, 40, 46, 49, 50, 51, 51, 53, 54, 60, 61, 61, 62, 64, 66, 69, 69, 71, 73, 73, 74, 76, 77, 77, 82, 83, 84, 86, 94, 100, 100, 100, 102, 105, 108, 109, 110, 114, 128, 129, 131, 131, 135, 135, 137, 139, 140, 140, 152, 153, 155, 156, 156, 159, 269, 269, 269, 270, 276, 276, 277, 278, 442, 442, 443, 443, 492, 492, 493, 493, 779, 780, 785, 789, 804, 816, 825, 826], "q = (1/2, 0, 1/2)": [17, 17, 30, 30, 37, 37, 45, 45, 45, 45, 50, 50, 51, 51, 56, 56, 65, 65, 67, 67, 69, 69, 69, 69, 74, 74, 75, 75, 76, 76, 80, 80, 83, 83, 89, 89, 99, 99, 104, 104, 108, 108, 114, 114, 127, 127, 133, 133, 135, 135, 136, 136, 144, 144, 147, 147, 156, 156, 160, 160, 269, 269, 270, 270, 277, 277, 277, 277, 442, 442, 443, 443, 492, 492, 493, 493, 780, 780, 789, 789, 807, 807, 828, 828], "q = (0, 0, 1/2)": [22, 22, 24, 24, 43, 43, 43, 43, 48, 48, 50, 50, 51, 51, 54, 54, 58, 58, 60, 60, 66, 66, 72, 72, 75, 75, 78, 78, 80, 80, 82, 82, 84, 84, 94, 94, 100, 100, 103, 103, 106, 106, 111, 111, 127, 127, 133, 133, 134, 134, 137, 137, 138, 138, 149, 149, 156, 156, 166, 166, 269, 269, 269, 269, 276, 276, 278, 278, 442, 442, 443, 443, 492, 492, 493, 493, 781, 781, 797, 797, 807, 807, 817, 817], "q = (0, 1/2, 0)": [36, 36, 39, 39, 45, 45, 52, 52, 53, 53, 55, 55, 60, 60, 63, 63, 64, 64, 67, 67, 70, 70, 75, 75, 77, 77, 80, 80, 83, 83, 86, 86, 89, 89, 97, 97, 98, 98, 105, 105, 111, 111, 116, 116, 123, 123, 127, 127, 130, 130, 132, 132, 134, 134, 140, 140, 155, 155, 158, 158, 269, 269, 269, 269, 278, 278, 278, 278, 443, 443, 443, 443, 492, 492, 492, 492, 790, 790, 792, 792, 804, 804, 809, 809], "q = (1/2, 1/2, 0)": [38, 38, 40, 40, 44, 44, 46, 46, 52, 52, 56, 56, 60, 60, 63, 63, 65, 65, 68, 68, 70, 70, 71, 71, 77, 77, 81, 81, 85, 85, 88, 88, 89, 89, 97, 97, 101, 101, 106, 106, 109, 109, 111, 111, 124, 124, 126, 126, 130, 130, 132, 132, 136, 136, 140, 140, 153, 153, 156, 156, 269, 269, 270, 270, 277, 277, 279, 279, 443, 443, 443, 443, 492, 492, 492, 492, 786, 786, 791, 791, 804, 804, 814, 814], "q = (0, 1/2, 1/2)": [39, 39, 41, 41, 46, 46, 52, 52, 53, 53, 59, 59, 59, 59, 63, 63, 64, 64, 66, 66, 72, 72, 73, 73, 77, 77, 78, 78, 83, 83, 84, 84, 92, 92, 94, 94, 100, 100, 100, 100, 111, 111, 114, 114, 124, 124, 127, 127, 128, 128, 131, 131, 136, 136, 141, 141, 153, 153, 159, 159, 269, 269, 269, 269, 278, 278, 279, 279, 443, 443, 443, 443, 492, 492, 492, 492, 791, 791, 791, 791, 804, 804, 809, 809], "q = (1/2, 1/2, 1/2)": [39, 39, 40, 40, 46, 46, 52, 52, 52, 52, 57, 57, 58, 58, 65, 65, 66, 66, 66, 66, 70, 70, 70, 70, 76, 76, 81, 81, 83, 83, 85, 85, 91, 91, 95, 95, 100, 100, 105, 105, 110, 110, 110, 110, 124, 124, 126, 126, 133, 133, 133, 133, 136, 136, 138, 138, 155, 155, 156, 156, 268, 268, 270, 270, 277, 277, 279, 279, 443, 443, 443, 443, 492, 492, 492, 492, 785, 785, 792, 792, 803, 803, 814, 814]}, "dispersion_cm-1": {"(ζ, 0, 0)": {"ζ = 0": [0, 0, 0, 34, 38, 40, 43, 47, 47, 49, 49, 52, 52, 53, 53, 55, 55, 59, 61, 62, 64, 67, 70, 71, 74, 76, 76, 78, 80, 81, 83, 85, 86, 91, 94, 97, 98, 101, 105, 106, 106, 107, 109, 110, 127, 128, 130, 133, 133, 135, 136, 139, 140, 143, 145, 155, 155, 155, 158, 162, 269, 269, 269, 269, 276, 277, 277, 277, 442, 443, 443, 443, 492, 492, 493, 493, 780, 781, 785, 796, 806, 814, 818, 826], "ζ = 1/4*": [12, 15, 22, 28, 32, 40, 40, 45, 46, 50, 50, 50, 51, 53, 53, 57, 57, 59, 61, 62, 67, 69, 70, 71, 73, 75, 77, 77, 78, 81, 81, 84, 86, 89, 93, 97, 98, 102, 103, 106, 108, 109, 109, 110, 128, 129, 129, 133, 134, 137, 138, 138, 139, 143, 144, 155, 155, 156, 158, 160, 269, 269, 269, 269, 276, 277, 278, 278, 442, 443, 443, 443, 492, 492, 493, 493, 780, 781, 785, 792, 804, 815, 823, 826], "ζ = 1/2": [16, 17, 29, 32, 32, 33, 40, 40, 46, 49, 50, 51, 51, 53, 54, 60, 61, 61, 62, 64, 66, 69, 69, 71, 73, 73, 74, 76, 77, 77, 82, 83, 84, 86, 94, 100, 100, 100, 102, 105, 108, 109, 110, 114, 128, 129, 131, 131, 135, 135, 137, 139, 140, 140, 152, 153, 155, 156, 156, 159, 269, 269, 269, 270, 276, 276, 277, 278, 442, 442, 443, 443, 492, 492, 493, 493, 779, 780, 785, 789, 804, 816, 825, 826]}, "(0, ζ, 0)": {"ζ = 0": [0, 0, 0, 34, 38, 40, 43, 47, 47, 49, 49, 52, 52, 52, 53, 55, 55, 59, 61, 62, 64, 66, 70, 71, 75, 76, 76, 78, 80, 81, 84, 85, 86, 92, 94, 96, 98, 98, 101, 105, 106, 109, 110, 117, 127, 130, 130, 133, 133, 136, 136, 136, 139, 140, 143, 145, 155, 156, 158, 179, 269, 269, 269, 269, 276, 277, 277, 277, 442, 443, 443, 443, 492, 492, 493, 493, 780, 784, 796, 800, 802, 808, 814, 818], "ζ = 1/4*": [19, 27, 32, 41, 42, 46, 47, 49, 51, 51, 52, 53, 54, 55, 58, 61, 62, 63, 66, 66, 68, 69, 70, 73, 76, 76, 77, 78, 80, 83, 85, 86, 87, 92, 94, 95, 96, 99, 100, 100, 109, 110, 110, 114, 126, 128, 129, 130, 130, 132, 134, 135, 136, 139, 140, 143, 152, 158, 158, 171, 268, 269, 269, 269, 277, 277, 278, 279, 442, 442, 443, 443, 492, 492, 493, 493, 784, 786, 796, 796, 804, 807, 811, 812], "ζ = 1/2": [36, 36, 39, 39, 45, 45, 52, 52, 53, 53, 55, 55, 60, 60, 63, 63, 64, 64, 67, 67, 70, 70, 75, 75, 77, 77, 80, 80, 83, 83, 86, 86, 89, 89, 97, 97, 98, 98, 105, 105, 111, 111, 116, 116, 123, 123, 127, 127, 130, 130, 132, 132, 134, 134, 140, 140, 155, 155, 158, 158, 269, 269, 269, 269, 278, 278, 278, 278, 443, 443, 443, 443, 492, 492, 492, 492, 790, 790, 792, 792, 804, 804, 809, 809]}, "(0, 0, ζ)": {"ζ = 0": [0, 0, 0, 34, 38, 40, 43, 47, 47, 49, 49, 52, 52, 52, 53, 55, 55, 59, 61, 62, 64, 66, 70, 73, 74, 76, 76, 78, 80, 81, 83, 85, 86, 91, 94, 97, 98, 101, 101, 105, 106, 107, 109, 110, 127, 128, 130, 133, 135, 135, 136, 137, 140, 143, 145, 149, 155, 155, 158, 173, 269, 269, 269, 269, 276, 277, 277, 278, 442, 443, 443, 443, 492, 492, 493, 493, 780, 781, 796, 799, 806, 811, 814, 818], "ζ = 1/4*": [12, 12, 24, 30, 33, 43, 44, 45, 46, 49, 50, 51, 52, 52, 55, 56, 58, 58, 60, 60, 65, 67, 69, 73, 74, 77, 78, 78, 80, 80, 81, 84, 86, 88, 93, 96, 99, 101, 102, 105, 106, 106, 110, 110, 127, 129, 130, 133, 135, 136, 136, 137, 139, 140, 149, 149, 155, 158, 159, 171, 269, 269, 269, 269, 276, 277, 278, 278, 442, 443, 443, 443, 492, 492, 492, 493, 781, 781, 796, 798, 806, 810, 815, 818], "ζ = 1/2": [22, 22, 24, 24, 43, 43, 43, 43, 48, 48, 50, 50, 51, 51, 54, 54, 58, 58, 60, 60, 66, 66, 72, 72, 75, 75, 78, 78, 80, 80, 82, 82, 84, 84, 94, 94, 100, 100, 103, 103, 106, 106, 111, 111, 127, 127, 133, 133, 134, 134, 137, 137, 138, 138, 149, 149, 156, 156, 166, 166, 269, 269, 269, 269, 276, 276, 278, 278, 442, 442, 443, 443, 492, 492, 493, 493, 781, 781, 797, 797, 807, 807, 817, 817]}}, "density_of_states": {"bin_width_cm-1": 50, "percent_of_modes": [10, 34, 22, 5, 0, 10, 0, 0, 5, 5, 0, 0, 0, 0, 0, 5, 5]}, "mean_frequency_cm-1": 211, "mean_frequency_by_element_cm-1": {"Rb": 74, "B": 619, "S": 211}, "debye_temperature_of_the_mean_frequency_K": 404, "widest_gap_cm-1": 285, "branch_groups": [{"branches": 60, "range_cm-1": [0, 179], "kinetic_energy_percent": {"Rb": 60, "S": 38}}, {"branches": 8, "range_cm-1": [268, 279], "kinetic_energy_percent": {"S": 95}}, {"branches": 4, "range_cm-1": [442, 444], "kinetic_energy_percent": {"S": 99}}, {"branches": 4, "range_cm-1": [492, 493], "kinetic_energy_percent": {"B": 91}}, {"branches": 8, "range_cm-1": [778, 832], "kinetic_energy_percent": {"B": 84, "S": 16}}], "zero_point_energy_meV_per_atom": 39.2, "vibrational_free_energy_meV_per_atom": {"50 K": 38, "100 K": 32, "200 K": 7, "298 K": -27, "600 K": -173, "1000 K": -424}, "vibrational_entropy_J_per_K_mol_atoms": {"50 K": 7.2, "100 K": 16.7, "200 K": 29.3, "298 K": 37.7, "600 K": 53.9, "1000 K": 66.3}, "isochoric_heat_capacity_J_per_K_mol_atoms": {"50 K": 10.7, "100 K": 16.2, "200 K": 20.1, "298 K": 21.9, "600 K": 23.9, "1000 K": 24.6}, "isochoric_specific_heat_at_298_K_J_per_g_K": 0.422, "mean_on_site_force_constant_N_per_m": {"Rb": 32, "B": 278, "S": 134}, "rms_displacement_along_one_axis_at_298_K_Å": {"Rb": 0.169, "B": 0.135, "S": 0.157}, "rms_displacement_along_one_axis_at_0_K_Å": {"Rb": 0.057, "B": 0.064, "S": 0.064}, "rms_displacement_by_axis_at_298_K_Å": {"Rb": {"a": 0.19, "b": 0.159, "c": 0.159}, "B": {"a": 0.153, "b": 0.128, "c": 0.124}, "S": {"a": 0.165, "b": 0.16, "c": 0.144}}}, "ground_state": {"method": "r²SCAN+rVV10", "program": "dft", "energy_above_hull_meV_per_atom": 0, "magnetic_order": "none"}, "notes_on_the_results": {"notes": ["The zone's boundary is listed only where a wave doubles the cell. The softest mode there has 70% of its kinetic energy on Rb and 27% on S.", "The remaining notes are on the crystal's structure and ground state.", "Learned potentials relaxed some other structures of this formula and put them higher, and DFT didn't calculate them, so one may still be lower."]}, "run_times": {"this_property": ["r²SCAN+rVV10 single point, 190 runs: from 10 s (28 atoms, 32 k-points) to 58 s (56 atoms, 16 k-points) on 16 vCPUs, summing to 99 min.", "r²SCAN DFPT permittivity and Born charges with their ground state (28 atoms, 12 k-points, further k-points of its own for the field's response): 26 s on 16 vCPUs (AMD EPYC).", "phonopy, phonon spectrum and thermal properties from given force constants (28 atoms): 13 s on 4 vCPUs (Intel Xeon).", "phonopy, phonon density of states from given force constants (28 atoms): 2 s on 4 vCPUs (Intel Xeon).", "phonopy, phonon dispersion from given force constants (28 atoms): 2 s on 4 vCPUs (Intel Xeon).", "Together these used 26 vCPU-hours."]}}